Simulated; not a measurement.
{"formula": "LiNiPtO4", "space_group": "Imma", "property": "effective masses", "method": {"name": "r²SCAN+U without spin–orbit coupling or phonons, as the bare bands' conductivity masses, averaged over each edge's carriers at 300 K", "program": "The DFT code and BoltzTraP2 26.3.1", "known_error": "We have no test on magnets, whose masses depend strongly on the functional and the U."}, "notes": ["A carrier's mass is the harmonic mean over directions.", "The distance to the next band is the least at one k-point, among the states within 0.1 eV of the edge.", "Spin–orbit coupling on its heavy atoms can change the masses markedly.", "The moments are held in their order, which a real crystal may have lost at 300 K. Another order, even of nearly the same energy, can halve or double a heavy mass.", "These masses can depend strongly on the U, and with the same U two codes differed by a quarter in one of our tests. Real carriers in such a crystal may hop as small polarons, which are left out.", "The remaining notes are on the crystal's structure and ground state.", "In our tests on oxides, the gap in r²SCAN with a U missed measured ones by 0.5 eV on average, and was about as often too wide as too narrow.", "r²SCAN+U can choose the wrong magnetic order, or give one to a crystal that really has none."], "caution": "Some of these results are doubtful; see the notes after them.", "values": {"electron_mass_mₑ": 1.6, "electron_masses_by_direction_mₑ": {"along a": 0.77, "along b": 1.9, "along c": 14}, "electron_density_of_states_mass_mₑ": 3.1, "effective_density_of_conduction_states_at_300_K_per_cm3": 1.4e+20, "distance_to_the_next_conduction_band_of_its_spin_eV": 0.0, "hole_mass_mₑ": 1.9, "hole_masses_by_direction_mₑ": {"along b": 1.1, "along c": 3.0, "along a": 3.5}, "hole_density_of_states_mass_mₑ": 2.0, "effective_density_of_valence_states_at_300_K_per_cm3": 7.1e+19, "distance_to_the_next_valence_band_of_its_spin_eV": 0.05}, "structure": {"cell": {"a": 5.666, "b": 6.096, "c": 8.559}, "sites": [["Li", "4e", 0, 0.25, 0.6373], ["Ni", "4c", 0.25, 0.25, 0.25], ["Pt", "4a", 0, 0, 0], ["O", "8h", 0, 0.0385, 0.2319], ["O", "8i", 0.2328, 0.25, 0.0044]], "relaxed_in": "r²SCAN+U (U = 2.4 eV on Ni)", "starting_structure": "a calculated one from the Alexandria database"}, "ground_state": {"method": "r²SCAN+U", "program": "dft", "energy_above_hull_meV_per_atom": 0, "magnetic_order": "antiferromagnetic", "kind_of_order_is_decided_in_this_method": false}, "notes_on_the_results": {"notes": ["The gap of these bands, 0.21 eV, is well under HSE06's, 1.61, but HSE06 can overstate the gaps of such compounds, so either may be the nearer.", "The real crystal may be a metal, without these band edges.", "The magnetic cell is twice as large as the crystal's primitive cell. That folds the bands, so the next band can be the same one, brought from another wavevector.", "The remaining notes are on the crystal's structure and ground state.", "The magnetic order is undecided, since the lowest states are too close to rank with confidence.", "The gap depends on the order: in r²SCAN+U and on the same k-points, another state, with a net moment of 1.0 μB per formula unit, has a gap that is 0.06 eV narrower."]}, "run_times": {"this_property": ["r²SCAN+U single point with band energies, 7 runs (28 atoms, 144 k-points, spin-polarised): from 41 s (bands at 243 k-points) to 3.0 min (bands at 237 k-points) on 16 vCPUs, summing to 9.4 min.", "BoltzTraP2, band interpolation and Boltzmann transport (28 atoms, 12 bands, 738 irreducible k-points): 22 s on 4 vCPUs (AMD EPYC).", "Together these used 2.5 vCPU-hours."]}}